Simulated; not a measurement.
{"formula": "Rb4Ge(P2S6)2", "space_group": "C2/c", "property": "the gap in a hybrid whose share of exact exchange follows the crystal's screening", "method": {"name": "a dielectric-dependent hybrid, starting from the crystal as relaxed in r²SCAN+rVV10", "program": "dft", "run_in": "DD-r²SCANH with spin–orbit coupling", "in_general": "DD-r²SCANH is r²SCAN with a share 1/ε∞ of exact exchange at every range. Elements beyond Ni bring spin–orbit coupling, except beside some lanthanides. Zero-point motion, narrowing wide gaps by up to 1 eV, is omitted. Allowing for both, over 39 solids (Riemelmoser et al., 2026, Nat. Commun. 17, 8323) its mean error was 0.1 eV for gaps under 4.5 eV and 0.4 above. HSE06 rivals it only below 2 eV. The DFT code gives the permittivity and the levels, and our own scripts find the band edges among them.", "caveats": ["This hybrid has no fitted number, but its authors chose r²SCAN as its base by agreement with measured band gaps, and this crystal may have been among those compared."]}, "values": {"band_gap_by_DD-r²SCANH_in_eV": 4.08, "excess_of_the_least_direct_gap_over_the_band_gap_by_DD-r²SCANH_in_eV": 0.05, "electronic_permittivity_by_r²SCAN": 3.99}, "structure": {"cell": {"a": 12.175, "b": 7.989, "c": 23.532, "beta": 100.16}, "sites": [["Rb", "8f", 0.0913, 0.0756, 0.1874], ["Rb", "8f", 0.1873, 0.4783, 0.5479], ["Ge", "4e", 0, 0.5268, 0.25], ["P", "8f", 0.0913, 0.2959, 0.8726], ["P", "8f", 0.1483, 0.4357, 0.3843], ["S", "8f", 0.0442, 0.2997, 0.4204], ["S", "8f", 0.0693, 0.3414, 0.6809], ["S", "8f", 0.0705, 0.2141, 0.9484], ["S", "8f", 0.1425, 0.3686, 0.2936], ["S", "8f", 0.1843, 0.1656, 0.8267], ["S", "8f", 0.1938, 0.0624, 0.5779]], "relaxed_in": "r²SCAN+rVV10", "starting_structure": "a measured one from the Crystallography Open Database"}, "notes_on_the_results": {"notes": ["The DFT code calculated the crystal as relaxed in r²SCAN+rVV10, with no atom moved, in the dielectric-dependent hybrid DD-r²SCANH, which here is r²SCAN with 25.1% exact exchange at every range.", "That share is the inverse of the electronic permittivity, which by perturbation theory in r²SCAN is 3.99, the mean of the principal values 3.68, 3.91 and 4.37.", "Band gap in DD-r²SCANH, with spin–orbit coupling: 4.08 eV, indirect, from the zone-boundary point k = (0.5, 0.5, −0.5) to a point near k = (0, 0.17, 0). The least direct gap is 4.13 eV, at Γ. Without the coupling the band gap is the same. Here k is in the reciprocal axes of the conventional cell."]}, "run_times": {"this_calculation": ["r²SCAN DFPT permittivity and Born charges with their ground state (42 atoms, 15 k-points, further k-points of its own for the field's response): 6.2 min on 16 vCPUs (Intel Xeon).", "r²SCAN-based global hybrid single point with band energies (42 atoms, 9 k-points, bands at 7 k-points): 5.9 min on 32 vCPUs (AMD EPYC).", "r²SCAN+SOC single point with band energies (42 atoms, 9 k-points, with a search for the band edges over many further k-points): 3.1 min on 16 vCPUs (Intel Xeon).", "r²SCAN-based global hybrid+SOC single point with band energies (42 atoms, 9 k-points, bands at 4 k-points): 35 min on 32 vCPUs (AMD EPYC).", "Together these used 24 vCPU-hours."]}}